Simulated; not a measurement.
{"defect": "a dangling bond on Ga, backed by three N", "passivant": "OH", "place": "0.6 Å into the GaN from interface 1, the Ga face, (0001), of GaN under Si₃N₄", "stack": "Si₃N₄ on the polar faces of GaN", "series": ["one dangling bond's passivants (at H160, a dangling bond on Ga, backed by three N) in a stack of Si₃N₄ on the polar faces of GaN, by the passivant", "OH on the dangling bonds in a stack of Si₃N₄ on the polar faces of GaN", "OH, at the dangling bond that H160 leaves in a stack of Si₃N₄ on the polar faces of Al₀.₂₅Ga₀.₇₅N, and in stacks of the same bonding, by the channel's share of Al"], "model": "The clean cell has 292 atoms and is 11.5 × 11.5 Å in the plane. It repeats 12 Å of GaN and 11 Å of amorphous Si₃N₄, with no vacuum. In the plane the GaN has r²SCAN's lattice constant (a = 3.184 Å). The film is one small network of about 3.0 g/cm³, which stands in for the glass. 10% of its atoms are H, which its band edges and permittivity leave out. Interface 1 has 13 Ga–N bonds to the film. Interface 2 has seven N–Si bonds to the film, with three threefold N atoms left unbonded to it. Both faces' bonding was chosen by counting electrons, to fill every bond and to offset the crystal's polarisation. In r²SCAN the highest filled level, which lies mostly on N in the film, is 0.4 eV over the channel's valence edge. The cell has one twofold N atom, five fourfold N atoms and one fivefold Si atom. The cell is one of 48 networks that were annealed by switching bonds under a model of springs, with 21 H atoms on chosen sorts of site. The learned potential PET-MAD relaxed the lowest, and r²SCAN chose among eight for a low energy, a clean gap, a small field in the channel and a usual density. The cell was aged until 47 anneals and pushes with PET-MAD proposed nothing that r²SCAN put 0.01 eV lower. r²SCAN then relaxed its atoms and its period. A real interface has many local structures, and this is only one.", "method": "Plane-wave PAW DFT in our DFT code, with waves that fade out about a cutoff of 510 eV and end at 561, the one k-point (¼, ¼, ¼) and 0.01 eV of Gaussian smearing. The meta-GGA r²SCAN and the screened hybrid HSE06 each relaxed all the atoms, at a fixed lattice. The learned potential PET-MAD, which knows no charge, relaxed 12 starts of the bare defect and 54 with the passivant, and proposed their forms. Rough neutral single points, and then the relaxed states' orbitals, suggested which charges could be stable with the Fermi level between about 0.0 and 4.8 eV on HSE06's scale below. No charge past ±4 was tried, nor past ±2 in a cell that differs from the clean one only by an O atom or an added H. r²SCAN relaxed the likeliest forms, and any that were built by rule, with the charge +1, 0 or −1 when bare and +2, +1 or 0 with the passivant. In each charge that the passivated one held, it also relaxed any new form among the lowest two that another learned potential found from those forms and 32 or more distortions. For the passivated defect that search had two rounds, whose starts and forms are counted together, repeats included. The second had more and other distortions, and handed up to twice as many forms to r²SCAN. HSE06 relaxed the lowest of them, and further starts. Each charge's lowest state was then solved again with a free spin and a search for lower electronic states. A charge counts only if it stays at the defect, and its periodic images are removed by this study's own solution of Komsa and Pasquarello's model for layered dielectrics. The single points are only of the charges that HSE06 holds. So small a cell can't show a shallow level. A layer's band edges are calculated apart, in the same functional on a k-mesh, and lined up by the potential at its inner atoms. They are the bulk material's, and lack a thin layer's confinement, though a monolayer's are those of the lone sheet. A crystal's have r²SCAN's shift from spin–orbit coupling, which nothing else has, and a glass's lie in the tails of its bands. No energy has vibrations or temperature.", "known_errors": "Against 10 measured activation energies of H₂'s reaction with dangling bonds and of the H's loss, with zero-point terms, HSE06 was 0.35 eV off on average (16% of their size). That missed our marks, but beat predicting no change between like cases. The others' mean misses were: HISS 0.36 eV (17%), r²SCAN 0.39 eV (18%). At the Si and Ge of a channel, its barriers counted from H₂ in the gas were on average 0.33 eV too low (21%), and its energies to free an H atom 0.48 eV too high (18%). Some of the measured barriers count from H₂ dissolved in the oxide, which could move that first error by 0.1 eV (6%) either way. Those are all in Si, SiGe, SiC or SiO₂, and no other material's, passivant's or step's energy was checked. r²SCAN's anharmonic X–H stretches were on average 2.6% from 12 measured ones, some of them on free surfaces. That failed our check, as it did no better between like cases than predicting no change. Against 10 measured levels of dangling bonds at Si and SiC under SiO₂, HSE06 was 0.58 eV off on average (28% of the gap). That failed our check, as it did no better between like cases than predicting no change. On Si its +1/0 levels were on average 0.31 eV too low (28%), and its 0/−1 levels 0.13 eV too high (12%). On SiC those of a C adatom over a second-layer C, which may not be the measured centre, were 2.01 eV too high (62%). On the hollow site, which was tried afterwards, its +1/0 level was 0.43 eV too low (13%), and its 0/−1 level 0.92 eV too high (28%). Against 46 measured levels of main-group defects in bulk crystals, placed in the middle of such stacks' channels, HSE06 gave a value for 43, and was 0.13 eV off on average (7% of the gap). That missed our marks, but beat predicting no change between like cases. Against 24 measured levels of transition metals placed likewise, HSE06 was 0.18 eV off on average (13% of the gap). That passed our check. Against 9 measured levels in insulators, which are less surely assigned, HSE06 gave a value for 7, and was 0.54 eV off on average (8% of the insulator's calculated gap), mostly too low. That missed our marks, but beat predicting no change between like cases. Against 36 measured valence offsets at insulators, HSE06 was 0.73 eV off on average (36% of their size), mostly too low. That missed our marks, but beat predicting no change between like cases. HSE06's isotropic hyperfine couplings were a median of 22% from 9 measured ones. That missed our marks, but beat predicting no change between like cases. This stack's HSE06 barrier for holes from amorphous Si₃N₄ into GaN, at its (0001) face, is 0.10 eV (23%) over the median of 4 laboratories' measurements, which span 1.6 eV. This stack's HSE06 barrier for holes from GaN into amorphous Si₃N₄, at its (000-1) face, is 0.51 eV (11% of the latter layer's calculated gap) under the median of 2 laboratories' measurements. At the nitride's K centre (a dangling bond on Si with three N behind it), HSE06 had the neutral's spin on that Si, as measured, at 6 of 6 sites, and the measured negative U at 2 of 6 sites (with no value at 1). The mean of its two levels was 1.22 eV too low (27% of the gap). This is no independent check. A 4×4 k-mesh moved r²SCAN's formation energies of seven defects by up to 0.03 eV (about 1%) in a stack on Si that is 12 Å wide, and a Si vacancy's by 0.18 eV (about 5%) in one of 11 Å. The search for forms had one round unless the method says two, and it can miss a lower one, above all in a glass. After one round, a harder search put some charge over 0.1 eV lower in r²SCAN in 18 of 70 random defects, by 0.55 eV on average (19% of those formation energies) and up to 1.3. After two, a third round did so in 8 of 50 others, by 0.47 eV on average (23% of those formation energies) and up to 1.0. A state with fewer than two unpaired electrons had our DFT code's light search for lower electronic states, and its standard one lowered none of 180 such states. In 139 defects, VASP's r²SCAN levels on the same structures differed by 0.02 eV on average (0.8% of the first layer's HSE06 gap). In 73 cases drawn at random, a wider search from another seed found a passivated form over 0.1 eV lower in r²SCAN for 21, by up to 3.44 eV (74% of its binding energy). In 69 cases, VASP's r²SCAN binding energy on the same structures differed by 0.03 eV on average (0.5%).", "notes": ["The stack was built round an H atom at this site, so a larger passivant may have less room than one that was there as the insulator grew.", "In each charge the search preferred forms in which the passivant stays as a cap on that atom. One with other bonds can be lower.", "In HSE06 the passivant isn't only a cap, as it also bonds to other atoms: in charge 0, Si201. Such a charge's energies aren't those of one bond.", "Where a charge has rebonded, that goes into its binding and reaction energies too.", "In HSE06 the valence band of amorphous Si₃N₄ reaches into the gap of GaN, to 0.53 eV, so a level or a Fermi level under that lies in that band.", "Bare: In HSE06's charge −1 every held start rebonded, so that the defect left the site at which it was made, or spread into the glass. A level to a charge that stayed includes that rearrangement, which needn't be undone when the carrier returns.", "With the passivant: Other charges were tried only in r²SCAN, which gave none that HSE06 took up. This cell can't show a shallow level.", "With the passivant: The defect may have further levels in its own layer's wider gap, since a charge whose orbital lies in the bands of GaN can't be kept on it here.", "With the passivant: In charge 0 it lies 0.6 Å into the amorphous Si₃N₄ from interface 1, the Ga face, (0001), of GaN under Si₃N₄."], "conventions": "Edges, levels and orbitals count from each functional's own valence edge of GaN, where that layer comes nearest to the bare defect. A built-in field makes that edge vary with depth, which moves any energy that changes the charge. A binding energy is what it takes to remove the passivant, and a reaction energy is negative where passivation gives energy off. An energy at an edge or at mid-gap has the Fermi level there in GaN, and each defect in its lowest held charge. Atoms keep their numbers in the clean stack, added ones follow those, and z runs across the layers. Each near atom is at its periodic image nearest the defect, so a bond may cross the cell's edge. An IAO charge is an atom's charge in our DFT code's intrinsic atomic orbitals.", "band_edges_eV": {"HSE06": {"GaN": {"valence": 0.0, "conduction": 3.21}, "amorphous Si₃N₄": {"valence": 0.53, "conduction": 4.98}}, "HISS": {"GaN": {"valence": 0.0, "conduction": 4.06}, "amorphous Si₃N₄": {"valence": 0.43, "conduction": 5.71}}, "TASK": {"GaN": {"valence": 0.0, "conduction": 3.11}, "amorphous Si₃N₄": {"valence": 0.61, "conduction": 5.12}}, "r²SCAN": {"GaN": {"valence": 0.0, "conduction": 2.36}, "amorphous Si₃N₄": {"valence": 0.59, "conduction": 4.15}}, "G₀W₀ from HSE06, in the bulk crystal, on HSE06's scale, with no like correction to the defect's levels": {"known_error": "G₀W₀'s edges aren't shown to be better than the hybrids'. It has no vertex terms or vibrations, its gap of Si is 1.41 eV, or 26% over the 1.12 measured at room temperature, and a start from r²SCAN made seven crystals' gaps 6 to 15% narrower.", "GaN": {"valence": -0.8, "conduction": 3.11}}}, "binding_energy_eV": {"against a free OH radical": {"with both in charge 0": {"HSE06": 5.35, "HISS": 5.51, "r²SCAN": 5.49}, "at the valence edge": {"HSE06": 2.7, "HISS": 2.39, "r²SCAN": 3.52}, "at mid-gap": {"HSE06": 4.3, "HISS": 4.42, "r²SCAN": 4.7}, "at the conduction edge": {"HSE06": 4.36, "HISS": 4.14, "r²SCAN": 4.75}}}, "reaction_energy_at_mid-gap_eV": {"exchanging atoms with O₂ molecules and H₂ molecules": {"HSE06": -3.91, "HISS": -4.19, "r²SCAN": -4.25}, "from H₂O, giving off 1/2 H₂": {"HSE06": -1.3, "HISS": -1.43, "r²SCAN": -1.77}}, "effect on the gap of GaN": {"bare, it has a deep level in the gap, with a charge that has rebonded; with the passivant, it is neutral across the gap": ["HSE06", "HISS", "r²SCAN"]}, "lowest_held_charges_as_the_Fermi_level_rises_through_that_gap": {"bare": {"HSE06": ["+1", "−1"], "HISS": ["+1", "−1"], "TASK": ["+1", "−1"], "r²SCAN": ["+1", "−1"]}, "passivated": {"HSE06": ["0"], "HISS": ["0"], "r²SCAN": ["0"]}}, "charge_transition_levels_eV": {"bare": {"+1/0, which are never the lowest together in HSE06": {"HSE06": 2.65, "HISS": 3.12, "TASK": 2.13, "r²SCAN": 1.97}, "+1/−1": {"HSE06": 2.44, "HISS": 2.9, "TASK": 1.99, "r²SCAN": 1.8}, "0/−1, which are never the lowest together in HSE06": {"HSE06": 2.22, "HISS": 2.69, "TASK": 1.85, "r²SCAN": 1.63}}, "passivated": "No deep level was found."}, "agreement_of_the_functionals": {"spread_of_the_binding_energy_at_mid-gap": "0.40 eV, or 9% of HSE06's binding energy", "all_give_the_reaction_with_the_elements_one_sign": true, "all_give_one_effect_on_the_gap": true}, "bare_at_mid-gap_in_HSE06": [{"charge": "+1", "net_spin_moment_mu_B": 0, "atoms": [{"atom": "Ga137", "bonds_angstrom": {"N121": 1.865, "N132": 1.881, "N124": 1.884}, "bond_angles_degrees": [116.4, 119.1, 120.2], "iao_charge": 0.93, "iao_charge_in_the_clean_stack": 0.71}], "largest_move_of_a_host_atom_angstrom": {"within 5 Å": 0.46, "beyond": 0.09}, "included_correction_for_periodic_images_eV": 0.11}], "passivated_in_HSE06": [{"charge": "0", "net_spin_moment_mu_B": 0, "atoms": [{"atom": "O293", "bonds_angstrom": {"H294": 0.981, "Si201": 1.811, "Ga137": 1.944}, "bond_angles_degrees": [106.2, 106.5, 130.0], "iao_charge": -0.72}, {"atom": "H294", "bonds_angstrom": {"O293": 0.981}, "iao_charge": 0.38}, {"atom": "Ga137", "bonds_angstrom": {"N121": 1.919, "N132": 1.92, "N124": 1.937, "O293": 1.944}, "bond_angles_degrees": [94.4, 107.9, 109.0, 112.9, 116.0, 116.3], "iao_charge": 0.93, "iao_charge_in_the_clean_stack": 0.71}], "new_bonds_angstrom": {"Ga137–O293": 1.94, "Si201–O293": 1.81, "O293–H294": 0.98}, "largest_move_of_a_host_atom_angstrom": {"within 5 Å": 0.21, "beyond": 0.05}, "included_correction_for_periodic_images_eV": 0.0, "near_atoms_angstrom": {"O293": [0.26, -0.17, 0.56], "H294": [-0.17, 0.68, 0.77], "Ga137": [-0.1, -0.51, -1.32], "N124": [0.3, 1.31, -1.87], "Si201": [1.83, -0.21, 1.46], "N157": [2.01, 1.7, 0.84], "N121": [-1.89, -1.04, -1.77], "N261": [-0.64, 2.69, 0.78], "N132": [1.13, -1.86, -1.93], "N272": [2.47, -1.54, 0.51], "Ga138": [-1.01, 2.59, -1.12], "N281": [-0.26, 1.24, 2.86], "N241": [1.03, -1.05, 2.92], "N291": [-2.1, -0.67, 2.51], "Si203": [-0.59, -0.33, 3.3], "Ga139": [2.88, -1.32, -1.3], "Si214": [0.97, 3.15, 1.34], "Si193": [-1.44, 2.42, 2.27], "H186": [-3.16, 1.18, 1.45], "Ga109": [0.3, 1.3, -3.83], "Ga106": [-1.91, -1.03, -3.76]}}], "hydrogen's_vibrations_in_r²SCAN": {"charge": "0", "stretches_with_only_that_bond's_atoms_moving_per_cm": [{"bond": "O293–H294", "length_angstrom": 0.985, "with_H": {"harmonic": 3330, "anharmonic_fundamental": 3031}, "with_D": {"harmonic": 2424, "anharmonic_fundamental": 2267}}]}, "higher_forms_with_the_passivant": {"charge 0": {"r²SCAN": [{"eV_higher": 0.19, "net_spin_moment_mu_B": 0, "new_bonds_angstrom": {"Ga137–O293": 1.93, "Si201–O293": 1.85, "O293–H294": 0.98}}]}}, "charges_tried_and_not_held_with_the_passivant": {"r²SCAN": {"+2": "a hole lay in the stack's own filled states, wholly or in part", "+1": "the charge or a change of bonds went elsewhere in the stack"}}, "run_times": ["r²SCAN relaxation in our DFT code, 13 runs (291 to 293 atoms): 60 to 2,497 s each on 16 vCPUs (AMD EPYC, Intel Xeon, Intel Xeon 6975P-C).", "search of the defect's forms with the learned potential PET-MAD, 3 runs (291 to 293 atoms): 215 to 427 s each on 16 vCPUs (AMD EPYC, Intel Xeon).", "r²SCAN single point with a search for lower states in our DFT code, 5 runs (291 to 293 atoms): 124 to 374 s each on 16 vCPUs (AMD EPYC, AMD EPYC 9755, Intel Xeon).", "r²SCAN rough single points on the proposed forms in our DFT code, 5 runs (291 to 293 atoms): 44 to 137 s each on 16 vCPUs (AMD EPYC, AMD EPYC 9755, Intel Xeon).", "HSE06 relaxation in our DFT code, 2 runs (292 to 293 atoms): 310 to 520 s each on 16 vCPUs (AMD EPYC).", "HSE06 single point with a search for lower states in our DFT code, 2 runs (292 to 293 atoms): 599 to 791 s each on 32 vCPUs (AMD EPYC).", "HSE06 relaxation in our DFT code, 3 runs (291 atoms): 26 to 31 s each on one H200.", "HSE06 single point with a search for lower states in our DFT code, 3 runs (291 atoms): 40 to 67 s each on one H200.", "HISS single point with a search for lower states in our DFT code, 3 runs (291 atoms): 64 to 103 s each on one H200.", "HISS single point with a search for lower states in our DFT code (292 atoms): 620 s on 32 vCPUs (AMD EPYC).", "TASK single point with a search for lower states in our DFT code, 4 runs (291 to 292 atoms): 135 to 560 s each on 16 vCPUs (AMD EPYC, Intel Xeon).", "relaxations with a learned potential, and not DFT, 2 runs (293 atoms): 9 to 12 s each on one shared H100.", "r²SCAN relaxation in our DFT code, 2 runs (293 atoms): 12 to 14 s each on one H100.", "HISS single point with a search for lower states in our DFT code (293 atoms): 53 s on one H100.", "r²SCAN displacements of hydrogen in our DFT code (293 atoms): 347 s on 16 vCPUs (AMD EPYC)."]}